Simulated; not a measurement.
{"title": "Hydrogen abstraction by a radical, on α-cristobalite SiO₂(101) with 4.9 single silanols per nm²: first SiMe₂(NMe₂)₂ binds at O–H and loses NMe₂ as HNMe₂; and in this step the radical O takes a hydrogen from the grafted group's Me", "sort": "hydrogen abstraction by a radical", "process": "Steps of this sort occur in a plasma's half-cycle of atomic layer deposition. These molecules and this surface are one of many combinations that were calculated for comparison, and need not be a working process.", "equation": "O–SiMe₂(NMe₂)* + O → O–SiMe(NMe₂)(CH₂)* + OH", "notation": "A star marks what is bound to the surface. The atoms before a grafted atom count the surface's hydrogens that its ligands have taken, and it may be bonded to more. Me is methyl and NMe₂ is dimethylamido.", "surface": "α-cristobalite SiO₂(101) with 4.9 single silanols per nm², carrying the product of O–H* + SiMe₂(NMe₂)₂ → O–SiMe₂(NMe₂)* + HNMe₂. Its Si atom is bonded to one O of the face's own", "molecules": ["SiMe₂(NMe₂)₂, bis(dimethylamino)dimethylsilane", "O, oxygen atom"], "series": [{"series": "on α-cristobalite SiO₂(101) with 4.9 single silanols per nm²: first a precursor of Si binds at O–H and loses NMe₂ as HNMe₂; and in this step the radical O takes a hydrogen from the grafted group's Me", "what_changes": "the rest of the precursor", "here": "SiMe₂(NMe₂)₂"}, {"series": "on α-cristobalite SiO₂(101) with 4.9 single silanols per nm²: first SiMe₂(NMe₂)₂ binds at O–H and loses NMe₂ as HNMe₂; and in this step the radical O takes a hydrogen from the grafted group's L", "what_changes": "which ligand L reacts", "here": "Me"}, {"series": "on α-cristobalite SiO₂(101) with 4.9 single silanols per nm²: first SiMe₂(NMe₂)₂ binds at O–H and loses NMe₂ as HNMe₂; and in this step the radical R takes a hydrogen from the grafted group's Me", "what_changes": "the radical R", "here": "O"}], "method": {"slab": "The slab was cut from the bulk crystal, with two sheets of tetrahedra. Its lowest layers are held at the bulk's places, and their cut bonds are capped with H. Its top was annealed with the learned potential PET-MAD-S 1.6, and r²SCAN+rVV10 then chose among several forms. The cell has r²SCAN+rVV10's own lattice constants. For this record DFT relaxed all but the 40 held atoms of the slab's 129 (Si₃₃C₄H₂₇NO₆₄), in a periodic cell of 12.86 by 12.86 Å at 99° (1.63 nm²) that is 27.5 Å high.", "dft": "Plane-wave PAW DFT in our DFT code, with a cutoff of 540 eV (around which the plane waves fade out), the Γ point alone, Gaussian smearing of 0.01 eV and a dipole correction. Each gas is one molecule in a box, at the same cutoff. Structures were converged on r²SCAN+rVV10's own forces, to 0.03 eV/Å unless a doubt says otherwise, by our optimiser, in which a learned potential only chooses the next point. Each energy is then a single point with a search for lower electronic states, magnetic ones included. The values in HSE06-D3(BJ), rev-vdW-DF2, RPBE and ωB97M-V are such single points on r²SCAN+rVV10's structures, and not those methods' own minima or saddles. RPBE has no dispersion term, so can put a state that dispersion binds, as it does a large adsorbed molecule, far too high.", "search": "The radical was set down by rule at the 2 most open sites, and the path was sought in DFT from there. A wider search, with a learned potential, gave no path that DFT followed without other bonds changing. Another path, or another reaction altogether, may exist.", "zero_point_terms": "They are harmonic, from the vibrations of 6 atoms at and around the reacting bonds, with all the others held. Each is for r²SCAN+rVV10's own states, and needn't suit a method whose value is between others.", "warnings": "The optimiser's points go through the program's interface for dynamics, which can warn of a trajectory's energy whenever the search jumps to an unrelated structure. A real change of electronic state at a given structure shows against its single point, and is then listed as a doubt."}, "known_errors": ["This sort of step hasn't been checked against measurements. Where 17 of our saddles' energies from the gas were set against experiments, mostly for small molecules on silicon and metals, r²SCAN+rVV10 was off by 0.38 eV on average (70% of their mean size), and too low in 16. On the same structures the error was 0.30 eV (55%) in rev-vdW-DF2, 0.28 eV (51%) in RPBE.", "On our structures, mostly of non-metals, VASP's single points repeated 133 of r²SCAN+rVV10's barriers to 0.008 eV on average (1% of their mean size), and 159 reaction energies to 0.012 eV (1%). A finer k-mesh moved such values by under 0.01 eV on average (under 1%), and by 0.17 eV at most.", "Energies are electronic ones, extrapolated to no smearing, with no zero-point, thermal or entropy terms and no spin–orbit coupling. They hold for this slab and coverage, and the slab's size wasn't varied for this case."], "reacting_bonds": {"where_the_product's_search_began": "from a CH₃ bonded to one Si", "bonds_to_form": ["O130–H116"], "bonds_to_break": ["C113–H116"]}, "outcome": "No path for this step was found, so the barrier is unknown. One search ended thus: “It reacted in another way first.” The surface after the step is the product that the potential put first, relaxed by DFT. The lowest product found is another.", "values": [{"quantity": "barrier", "definition": "No path was found.", "eV": null}, {"quantity": "reaction energy", "definition": "The energy of the products apart less that of the reactants apart. It's negative where the step releases energy.", "eV": {"r²SCAN+rVV10": 0.07, "HSE06-D3(BJ)": 0.26, "rev-vdW-DF2": 0.08, "RPBE": -0.05, "ωB97M-V": 0.35}, "agreement": "The slab's 4 methods with dispersion agree on the sign, and span 0.28 eV. RPBE, without dispersion, has the opposite sign to r²SCAN+rVV10.", "zero_point_term_to_add_eV": {"r²SCAN+rVV10": -0.12}}, {"quantity": "reaction energy to the lowest product found", "definition": "The same equation's energy, to the lowest product of a separate search over sites and conformers, which a learned potential proposed and DFT relaxed. No path to that product was calculated. This case's series take this value. Its route or site, before it relaxed: from a CH₃ bonded to one Si. In it C117 is bonded to H118, H120 and Si112.", "eV": {"r²SCAN+rVV10": -0.19, "HSE06-D3(BJ)": -0.01, "rev-vdW-DF2": -0.14, "RPBE": -0.17, "ωB97M-V": 0.06}, "agreement": "The slab's 4 methods with dispersion disagree on the sign, and span 0.25 eV, or 132% of r²SCAN+rVV10's value. RPBE, without dispersion, has the same sign as r²SCAN+rVV10."}], "states": {"about": "All of these are r²SCAN+rVV10's, unless a key names another method. An atom's number is its place in the cell, and a bonded neighbour is any atom within about 1.3 times the sum of the covalent radii, which at a saddle can be a mere contact. Stiff vibrations are the harmonic ones above 1300 cm⁻¹, of the atoms around the reacting bonds alone. Atoms' moments are Hirshfeld's. A slab's gap and edges are those of the whole thin slab at its k-points, surface states and underside included, so they aren't the material's own. Where a molecule has no bound empty level, its LUMO is a state of its box. The dipole is the whole cell's, and is positive where its positive end is on top.", "in_order": [{"state": "the surface before the step", "is": "a minimum", "lengths_Å": {"C113–H116": 1.09}, "stiff_vibrations_per_cm": [1452, 1454, 3022, 3098, 3108], "bonded_neighbours_Å": {"C113": "H114 1.09, H116 1.09, H115 1.09, Si112 1.85", "H116": "C113 1.09"}, "bader_charges_e": {"C113": -0.79, "H116": 0.04}, "gap_eV": {"r²SCAN+rVV10": 5.12, "HSE06-D3(BJ)": 5.95}, "band_edges_from_the_vacuum_eV": {"r²SCAN+rVV10": {"highest_filled": -6.12, "lowest_empty": -1.0}, "HSE06-D3(BJ)": {"highest_filled": -6.81, "lowest_empty": -0.86}}, "dipole_e_Å": 0.48}, {"state": "the arriving gas", "is": "an atom of O", "bonded_neighbours_Å": {"O130": "none"}, "bader_charges_e": {"O130": 0.0}, "moments_muB": {"molecule": 2.0, "O130": 2.0}}, {"state": "the surface after the step", "is": "a minimum", "stiff_vibrations_per_cm": [1387, 3095, 3183], "bonded_neighbours_Å": {"C113": "H114 1.09, H115 1.09, Si112 1.84"}, "bader_charges_e": {"C113": -0.89}, "moments_muB": {"cell": 1.0, "C113": 0.61, "N122": 0.11}, "gap_eV": {"r²SCAN+rVV10": 1.92, "HSE06-D3(BJ)": 2.7}, "band_edges_from_the_vacuum_eV": {"r²SCAN+rVV10": {"highest_filled": -5.26, "lowest_empty": -3.34}, "HSE06-D3(BJ)": {"highest_filled": -5.85, "lowest_empty": -3.15}}, "dipole_e_Å": 0.35}, {"state": "the leaving gas", "is": "a molecule of HO", "lengths_Å": {"O130–H116": 0.97}, "stiff_vibrations_per_cm": [3717], "bonded_neighbours_Å": {"H116": "O130 0.97", "O130": "H116 0.97"}, "bader_charges_e": {"H116": 0.56, "O130": -0.56}, "moments_muB": {"molecule": 1.0, "O130": 0.96}, "homo_lumo_gap_eV": {"r²SCAN+rVV10": 2.34, "HSE06-D3(BJ)": 4.1}}]}, "structures": {"about": "Positions in Å of the reacting groups and the atoms that hold them, with the vacuum along +z. The slab is periodic in its plane, so two bonded atoms may be printed a cell apart. The minima and saddles are r²SCAN+rVV10's.", "the surface before the step": "Si112 4.33 11.88 15.71; C113 4.10 13.70 15.97; H114 3.88 13.95 17.01; H115 5.02 14.21 15.69; H116 3.29 14.10 15.35", "the surface after the step": "Si112 4.35 11.53 15.75; C113 3.08 10.21 15.81; H114 2.34 10.15 16.61; H115 3.23 9.28 15.28"}, "run_times": ["search for the lowest product with the learned potential PET-MAD and D3(BJ), 2 runs (130 to 139 atoms): 687 to 748 s each on 16 vCPUs (AMD EPYC, Intel Xeon).", "first guesses at the step's saddles with the learned potential PET-MAD and D3(BJ) (139 atoms): 473 s on 16 vCPUs (AMD EPYC).", "relaxations with a learned potential, and not DFT (129 atoms): 60 s on one shared H100.", "checks of the proposed structures with the learned potential PET-MAD and D3(BJ) (139 atoms): 62 s on 8 vCPUs (AMD EPYC).", "r²SCAN+rVV10 relaxation in our DFT code, with the learned potential PET-MAD choosing the steps, 15 runs (112 to 129 atoms): 32 to 270 s each on 16 vCPUs (AMD EPYC).", "r²SCAN+rVV10 single point in our DFT code, with a search for lower electronic states, 15 runs (112 to 129 atoms): 43 to 150 s each on 16 vCPUs (AMD EPYC, Intel Xeon).", "r²SCAN+rVV10 relaxation of a molecule in our DFT code, with the learned potential PET-MAD choosing the steps, 3 runs (1 to 27 atoms): 26 to 38 s each on 8 vCPUs (AMD EPYC).", "r²SCAN+rVV10 single point of a molecule in our DFT code, with a search for lower electronic states, 3 runs (1 to 27 atoms): 24 to 40 s each on 8 vCPUs (AMD EPYC).", "r²SCAN+rVV10 search for saddles and their ends in our DFT code, with the learned potential PET-MAD choosing the steps (130 atoms): 15,043 s on 16 vCPUs (AMD EPYC).", "rev-vdW-DF2 single point in our DFT code, with a search for lower electronic states, 6 runs (128 to 129 atoms): 44 to 118 s each on 16 vCPUs (AMD EPYC).", "RPBE single point in our DFT code, with a search for lower electronic states, 6 runs (128 to 129 atoms): 40 to 94 s each on 16 vCPUs (AMD EPYC).", "HSE06-D3(BJ) single point in our DFT code, with a search for lower electronic states, 6 runs (128 to 129 atoms): 13 to 21 s each on one H200.", "ωB97M-V single point in our DFT code, with a search for lower electronic states, 6 runs (128 to 129 atoms): 25 to 36 s each on one H200.", "rev-vdW-DF2 single point of a molecule in our DFT code, with a search for lower electronic states, 2 runs (1 to 2 atoms): 21 to 23 s each on 8 vCPUs (AMD EPYC).", "RPBE single point of a molecule in our DFT code, with a search for lower electronic states, 2 runs (1 to 2 atoms): 10 to 15 s each on 8 vCPUs (AMD EPYC).", "HSE06-D3(BJ) single point of a molecule in our DFT code, with a search for lower electronic states, 2 runs (1 to 2 atoms): 10 to 17 s each on 8 vCPUs (AMD EPYC).", "ωB97M-V single point of a molecule in our DFT code, with a search for lower electronic states, 2 runs (1 to 2 atoms): 20 to 46 s each on 8 vCPUs (AMD EPYC).", "r²SCAN+rVV10 force constants by finite differences in our DFT code, 4 runs (128 to 129 atoms): 383 to 582 s each on 16 vCPUs (AMD EPYC).", "r²SCAN+rVV10 force constants by finite differences in our DFT code, 2 runs (1 to 2 atoms): 32 to 87 s each on 8 vCPUs (AMD EPYC).", "search for the step's paths with the learned potential PET-MAD and D3(BJ) (130 atoms): 6,946 s on 16 vCPUs (AMD EPYC)."]}